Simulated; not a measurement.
{"formula": "La4NiPt3", "space_group": "Pmm2", "property": "Bader charges", "method": {"name": "r²SCAN, with Bader's analysis of the density", "program": "our DFT code", "known_error": "In our tests on over 100 crystals, our DFT code's and VASP's mean charges of an element differed by 0.01 e in the median, and by about 0.3 e at most, in perchlorates, where our DFT code's match a calculation with all the electrons."}, "notes": ["Sites are numbered by element in the order of the structure's list, and are given only where an element's atoms differ by 0.05 e or more.", "A Bader charge is not an oxidation state: in a salt it's usually smaller, and in an alloy it also counts how the atoms share the space.", "Our own script averages the atoms' charges, and gives any maximum of the density on a bond between two like atoms of a non-metal or metalloid to those atoms.", "Electrons between the atoms, as in an electride, count as an atom's unless the density has a maximum there.", "The values leave out spin–orbit coupling."], "structure": {"cell": {"a": 3.978, "b": 4.499, "c": 11.066}, "sites": [["La", "1a", 0, 0, 0], ["La", "1b", 0, 0.5, 0.2764], ["La", "1c", 0.5, 0, 0.5086], ["La", "1d", 0.5, 0.5, 0.7741], ["Ni", "1a", 0, 0, 0.7231], ["Pt", "1b", 0, 0.5, 0.5596], ["Pt", "1c", 0.5, 0, 0.2327], ["Pt", "1d", 0.5, 0.5, 0.0475]], "relaxed_in": "r²SCAN", "starting_structure": "a calculated one from the Alexandria database"}, "values": {"mean_charges_e": {"La": 1.42, "Ni": -1.04, "Pt": -1.55}, "charges_of_unlike_sites_e": {"La1": 1.44, "La2": 1.5, "La3": 1.43, "La4": 1.32, "Pt1": -1.64, "Pt2": -1.51, "Pt3": -1.51}, "mean_basin_volumes_Å3": {"La": 22.4, "Ni": 22.5, "Pt": 28.7}}, "ground_state": {"method": "r²SCAN", "program": "our DFT code", "energy_above_hull_meV_per_atom": 6, "magnetic_order": "none"}, "run_times": {"this_property": ["Our DFT code, r²SCAN single point with Bader charges (8 atoms, 432 k-points): 50 s on 4 vCPUs (AMD EPYC)."]}}